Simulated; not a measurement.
{"formula": "NiF2", "space_group": "P4_2/mnm", "property": "altermagnetism and spin splitting", "method": {"name": "r²SCAN+U (U = 2.4 eV on Ni)", "program": "dft", "known_error": "Its classing of a given order agreed with a second analysis for all 137 antiferromagnets in our tests, and r²SCAN overstated the largest splitting by 40% in the one metal that we set against photoemission (Yang et al., arXiv:2405.12575)."}, "notes": ["A mean splitting is over a k-mesh with points where symmetry allows no splitting, which in our tests made it typically 5% too low, and can hide most of a small one.", "The search can miss an order that alternates from cell to cell, which would be no altermagnet. In our tests on 166 altermagnets that such a search had put below all other sorts of order, a missed one cut that lead by over 25% in a quarter of them, and lay below the altermagnet in two.", "The remaining notes are on the crystal's structure and ground state.", "In our tests on five chlorides and bromides, the gap in r²SCAN with a U was up to 1.5 eV too narrow. We have tested no fluoride, whose gap may be several eV too narrow.", "r²SCAN+U can choose the wrong magnetic order, or give one to a crystal that really has none."], "structure": {"cell": {"a": 4.66, "c": 3.084}, "sites": [["Ni", "2a", 0, 0, 0], ["F", "4f", 0.3035, 0.3035, 0]], "relaxed_in": "r²SCAN+U (U = 2.4 eV on Ni)", "starting_structure": "a measured one from the Crystallography Open Database"}, "values": {"is_altermagnet": true, "largest_spin_moment_within_a_sphere_μB": 1.75, "wave_type": "d", "mean_splitting_in_the_top_1_eV_of_filled_states_eV": 0.05, "mean_splitting_in_the_bottom_1_eV_of_empty_states_eV": 0.04, "largest_splitting_in_those_filled_states_eV": 0.398, "is_clearly_below_other_sorts_of_order": true, "best_other_order_less_best_altermagnet_meV_per_magnetic_atom": 4.4}, "measured": ["Measured: ordered moment 2 μB (tetragonal, for Ni, 23 K)."], "ground_state": {"method": "r²SCAN+U", "program": "dft", "energy_above_hull_meV_per_atom": 0, "magnetic_order": "antiferromagnetic"}, "notes_on_the_results": {"notes": ["In the calculated order, spins are parallel out to 3.08 Å, and opposed in all of the Ni–Ni pairs at 3.64 Å and in none at 4.66 Å. The real crystal's pattern can be another.", "It is an altermagnet, of d-wave type. No translation or inversion takes one spin's atoms to the other's, but a fourfold screw rotation does. So the two spins' bands are split, with a sign that changes across two surfaces through Γ. Of the orders that were searched, the best that isn't an altermagnet lies 4.4 meV per Ni higher. That compares the best order of each sort on the structure and k-points of the search's rougher runs, and so leaves out what each gains by relaxing.", "The splittings leave out spin–orbit coupling, and are between each band and the same band of the other spin at its k-point. The largest splitting found in the top 1 eV of the filled states is 0.40 eV, between −1.14 and −0.75 eV from the valence top, at a point near k = (0.29, 0.29, 0.38). Bands are paired in order of energy, which understates a splitting where they cross. Here k is in the reciprocal axes of the conventional cell."]}}